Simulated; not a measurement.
{"formula": "HfGa3Al2", "space_group": "Cmmm", "property": "plasma frequency and Fermi velocity", "method": {"name": "r²SCAN", "program": "The DFT code and BoltzTraP2 26.3.1", "known_error": "In our tests on 28 metals, its plasma frequencies missed the measured ones by 13% in the median and were mostly too high, most of all in the magnets Fe and FeSn, at 1.7 and 2.6 times the measured."}, "notes": ["BoltzTraP2 interpolated the bands from 2346 irreducible k-points. The sums over the Fermi surface are at 300 K, without spin–orbit coupling. The plasma frequency is Drude's, unscreened. All electrons are taken to have one mean free path λ, which isn't calculated. Correlations that make electrons heavier are left out."], "values": {"plasma_frequency_eV": 5.61, "rms_fermi_velocity_1e5_m_per_s": 7.1, "resistivity_times_mean_free_path_1e-16_ohm_m2": 12.2, "lowest_plasma_frequency_eV": 4.93, "highest_plasma_frequency_eV": 6.24, "resistivity_times_mean_free_path_along_best_axis_1e-16_ohm_m2": 9.61, "resistivity_times_mean_free_path_along_worst_axis_1e-16_ohm_m2": 16.0}, "structure": {"cell": {"a": 3.981, "b": 13, "c": 3.877}, "sites": [["Hf", "2a", 0, 0, 0], ["Ga", "2c", 0.5, 0, 0.5], ["Ga", "4j", 0, 0.1712, 0.5], ["Al", "4i", 0, 0.3339, 0]], "relaxed_in": "r²SCAN", "starting_structure": "a calculated one from the Alexandria database"}, "ground_state": {"method": "r²SCAN", "program": "dft", "energy_above_hull_meV_per_atom": 125, "magnetic_order": "none"}, "notes_on_the_results": {"notes": ["The plasma frequency is 6.24 eV along b, 5.58 along a and 4.93 along c, with a root mean square of 5.61. On their own k-mesh, these sums have 0.40 states per eV and atom at the Fermi level.", "The resistivity times λ is 9.61 × 10⁻¹⁶ Ω m² along b, 12.5 along a and 16.0 along c, with a harmonic mean of 12.2."]}, "run_times": {"this_property": ["r²SCAN single point with band energies, 4 runs (6 atoms, 400 k-points): from 10 s to 19 s (both of those: bands at 320 k-points) on 4 vCPUs, summing to 59 s.", "r²SCAN single point with band energies, 3 runs (6 atoms, 400 k-points): from 7 s (bands at 336 k-points) to 39 s (bands at 2,346 k-points) on 16 vCPUs, summing to 57 s.", "BoltzTraP2, band interpolation and Boltzmann transport, 4 runs (6 atoms, 5 bands): from 9 s (129 irreducible k-points) to 50 s (2,346 irreducible k-points) on 4 vCPUs (AMD EPYC), summing to 89 s.", "Together these used 25 vCPU-minutes."]}}